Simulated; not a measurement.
{"material": "amorphous B₃₆N₂₇H₂₁Si₁₆ at 2.786 g/cm³", "family": "covalent amorphous films", "design": {"base": "B", "second": "N", "second_percent": 27, "third": "Si", "third_percent": 16, "fourth": "H", "fourth_percent": 21, "packing": 105}, "nominal_atomic_percent": {"B": 36.0, "H": 21.0, "N": 27.0, "Si": 16.0}, "method": "One cell of this glass, which learned potentials quenched from the melt and DFT then relaxed. One cell's values scatter about the glass's. Springs hindered gas molecules from forming while it was hot, and where there is Si they also hinder any O from bonding to C or H. The density is an input. So fast a quench leaves far more dangling bonds than a real film has, and the composition may really crystallise or unmix. VASP then calculated the cells in r²SCAN+rVV10 at one k-point, without spin. A cell counts as relaxed if no force is over 0.15 eV/Å. A learned potential proposes how the ions follow a strain or a field, and directions in which it slides are pinned. That can leave one cell's modulus a fifth too high. The moduli are Voigt's averages, an upper bound. Neighbours are counted within 0.4 Å of the sum of their covalent radii but not across four-membered rings, and their means are over the atoms other than hydrogen. The mean bond length averages each kind of bond's median, and leaves out bonds to hydrogen. The formation energy is from the elements' crystals and molecules, whose runs had their own cutoff and k-meshes, with no correction. The electrons' responses are plain r²SCAN's. The spectrum is of independent electrons on a finer mesh, with the empty bands raised by HSE06's shift. The index is at 633 nm, from ε∞ in a finite field, with that spectrum's dispersion. A defect's absorption can pull a cell's index below √ε∞.", "check_against_measurements": {"summary": "Against measurements on deposited films, at their measured densities, this method's mean error, and its root-mean-square error in a change, were: Young's modulus 15% high and 31% (9 cases, and 4 with no value); index 31% high and 76% (10 cases, and 7 with no value); dielectric constant κ 4% low and 23% (13 cases, and 1 with no value). Over amorphous materials of all sorts, they were 1% high and 2% for 50 bond lengths, and 1% high and 13% for 53 coordination numbers. The index did no better than predicting no change. No formation energy or thermal conductivity was compared.", "properties": {"Young's modulus": {"bar": "missed, with an error in a change of 31%, against a bar of 22% and 143% for predicting no change", "least_change_taken_as_resolved": "37%"}, "dielectric constant κ": {"bar": "missed, with an error in a change of 23%, against a bar of 15% and 40% for predicting no change", "least_change_taken_as_resolved": "27%"}, "mean bond length": {"bar": "missed, with an error in a change of 2.7% among films, against a bar of 2% and 22% for predicting no change", "least_change_taken_as_resolved": "4%"}, "mean coordination number": {"bar": "missed, with an error in a change of 13% (15% among films), against a bar of 10% and 69% for predicting no change", "least_change_taken_as_resolved": "17%"}}, "failed": {"refractive index": "an error in a change of 76%, against a bar of 3.5% and 18% for predicting no change"}}, "atoms_in_the_cell": {"B": 43, "H": 25, "N": 32, "Si": 19}, "density_g_per_cm3": 2.786, "youngs_modulus_gpa": 297.064, "mean_coordination": 4.234, "mean_bond_length_angstrom": 1.707, "formation_energy_ev_per_atom": -0.338, "pressure_gpa": 16.656, "bulk_modulus_gpa": 203.214, "shear_modulus_gpa": 118.224, "failures": [], "structure_from_the_learned_potential": {"cubic_cell_side_angstrom": 9.573, "positions_angstrom": {"B": [[9.173, 3.199, 3.715], [8.328, 3.095, 2.063], [1.151, 6.987, 6.03], [6.281, 5.216, 4.944], [8.586, 5.396, 5.609], [5.865, 8.326, 7.797], [4.713, 6.436, 4.775], [1.409, 5.435, 1.791], [3.549, 6.944, 3.759], [7.526, 1.675, 5.822], [9.075, 7.157, 5.459], [7.981, 4.206, 3.306], [4.187, 6.33, 2.238], [6.325, 8.826, 1.749], [6.653, 8.145, 5.391], [3.019, 5.374, 1.248], [2.085, 1.287, 8.427], [2.81, 5.478, 2.966], [2.06, 8.108, 1.268], [0.674, 6.94, 1.702], [3.396, 7.973, 2.478], [8.806, 9.505, 6.145], [9.534, 4.729, 4.177], [6.054, 1.428, 7.944], [8.944, 6.248, 4.041], [2.527, 2.326, 6.99], [2.197, 6.238, 4.526], [9.054, 8.107, 8.463], [5.091, 5.962, 8.39], [4.434, 2.228, 5.419], [3.434, 7.148, 0.922], [9.519, 6.179, 6.867], [0.224, 0.479, 2.669], [0.931, 5.913, 3.341], [1.067, 2.573, 7.984], [1.858, 6.516, 0.507], [5.252, 1.108, 0.566], [4.012, 0.216, 6.789], [3.456, 7.584, 7.22], [0.042, 2.084, 2.522], [0.833, 7.267, 4.365], [0.16, 1.07, 8.348], [4.387, 9.233, 2.298]], "H": [[7.853, 0.642, 6.494], [0.9, 2.887, 1.888], [1.207, 7.974, 2.239], [5.35, 2.772, 4.884], [2.575, 4.407, 7.759], [4.9, 5.844, 0.004], [0.757, 4.513, 1.494], [2.708, 9.275, 4.65], [6.069, 6.561, 6.313], [8.037, 6.591, 3.409], [5.376, 8.52, 2.491], [5.502, 2.379, 2.881], [8.476, 2.347, 5.716], [0.137, 9.558, 1.598], [5.989, 4.002, 3.362], [0.799, 4.53, 8.742], [1.521, 6.341, 8.966], [4.618, 0.368, 3.429], [4.075, 7.656, 0.083], [6.075, 8.178, 0.783], [2.466, 3.869, 9.453], [6.464, 8.454, 6.554], [6.681, 3.657, 1.024], [7.996, 3.154, 4.229], [2.986, 6.081, 8.295]], "N": [[0.682, 3.555, 8.992], [5.738, 4.018, 1.15], [3.688, 2.941, 6.448], [9.507, 9.266, 7.582], [0.501, 0.436, 5.392], [6.625, 4.812, 3.479], [6.653, 2.211, 6.907], [8.984, 6.736, 8.135], [5.206, 4.455, 7.885], [7.29, 4.726, 5.892], [7.421, 8.338, 2.609], [6.548, 0.742, 1.294], [7.713, 4.308, 8.601], [2.412, 5.058, 5.503], [6.472, 0.043, 8.266], [6.233, 6.888, 8.134], [4.426, 8.575, 7.405], [6.05, 6.778, 5.286], [8.477, 8.492, 0.121], [2.139, 7.814, 6.736], [4.721, 0.827, 5.77], [2.655, 0.8, 7.071], [7.408, 6.128, 1.012], [3.225, 3.929, 0.579], [1.084, 2.899, 6.464], [5.238, 2.007, 8.999], [3.775, 6.263, 7.664], [4.748, 4.995, 5.14], [4.171, 0.486, 1.124], [8.664, 1.566, 9.14], [7.118, 1.059, 4.258], [8.189, 8.382, 5.328]], "Si": [[1.439, 9.29, 6.658], [8.292, 9.3, 3.693], [6.775, 3.878, 7.255], [2.456, 0.45, 0.613], [0.875, 4.611, 6.108], [7.585, 0.317, 9.515], [0.883, 2.112, 4.83], [8.687, 3.252, 0.059], [7.583, 6.03, 8.869], [6.877, 1.916, 2.619], [3.721, 4.64, 6.783], [8.392, 7.441, 1.497], [1.416, 9.11, 3.909], [2.375, 2.436, 1.678], [6.007, 5.564, 1.859], [2.948, 2.051, 3.829], [3.35, 4.198, 4.259], [4.818, 3.624, 9.38], [5.67, 0.054, 4.613]]}}, "structure_relaxed_by_dft": {"cubic_cell_side_angstrom": 9.573, "positions_angstrom": {"B": [[9.069, 3.153, 3.748], [8.309, 3.053, 2.095], [1.165, 7.023, 6.112], [6.259, 5.239, 4.954], [8.553, 5.385, 5.661], [5.845, 8.35, 7.819], [4.72, 6.491, 4.761], [1.376, 5.376, 1.811], [3.544, 6.943, 3.731], [8.196, 1.854, 6.715], [9.071, 7.155, 5.444], [7.951, 4.216, 3.336], [4.16, 6.318, 2.211], [6.297, 8.803, 1.707], [6.666, 8.169, 5.351], [2.985, 5.32, 1.268], [2.106, 1.304, 8.33], [2.815, 5.452, 2.992], [2.008, 8.041, 1.238], [0.662, 6.89, 1.742], [3.384, 7.931, 2.414], [8.793, 9.522, 6.088], [9.5, 4.686, 4.212], [6.061, 1.423, 7.982], [8.942, 6.208, 4.05], [2.638, 2.361, 6.862], [2.231, 6.238, 4.536], [9.002, 8.098, 8.445], [5.064, 6.002, 8.385], [4.654, 2.294, 5.471], [3.403, 7.101, 0.887], [9.491, 6.197, 6.875], [0.288, 0.405, 2.719], [0.945, 5.871, 3.386], [1.051, 2.552, 7.897], [1.815, 6.446, 0.509], [5.155, 1.048, 0.489], [4.079, 0.264, 6.73], [3.411, 7.661, 7.246], [9.567, 1.999, 2.611], [0.884, 7.238, 4.431], [9.241, 1.218, 7.984], [4.338, 9.221, 2.278]], "H": [[7.85, 0.798, 6.008], [0.906, 2.797, 2.029], [1.3, 7.895, 2.295], [5.577, 2.841, 4.954], [2.694, 4.358, 7.811], [4.89, 5.913, 9.563], [0.727, 4.43, 1.555], [2.776, 9.342, 4.582], [6.074, 6.609, 6.328], [8.026, 6.552, 3.42], [5.336, 8.496, 2.453], [5.426, 2.398, 2.822], [8.617, 2.586, 5.883], [0.216, 9.536, 1.624], [5.981, 3.972, 3.412], [0.736, 4.521, 8.628], [1.487, 6.229, 8.966], [4.509, 0.251, 3.483], [3.994, 7.652, 0.03], [6.013, 8.14, 0.759], [2.368, 3.809, 9.489], [6.466, 8.565, 6.477], [6.648, 3.665, 0.908], [7.968, 3.03, 4.327], [2.972, 6.104, 8.276]], "N": [[0.672, 3.544, 8.911], [5.704, 3.991, 1.092], [3.808, 2.998, 6.402], [9.314, 9.225, 7.52], [0.569, 0.468, 5.443], [6.592, 4.805, 3.479], [6.848, 2.252, 7.166], [8.988, 6.716, 8.159], [5.202, 4.485, 7.909], [7.253, 4.742, 5.91], [7.413, 8.288, 2.521], [6.454, 0.717, 1.217], [7.737, 4.344, 8.647], [2.447, 5.057, 5.512], [6.488, 0.032, 8.268], [6.217, 6.913, 8.095], [4.429, 8.617, 7.365], [6.05, 6.822, 5.292], [8.485, 8.461, 0.129], [2.058, 7.925, 6.858], [4.89, 0.897, 5.782], [2.761, 0.882, 6.944], [7.37, 6.101, 1.008], [3.161, 3.848, 0.596], [1.227, 2.944, 6.423], [5.078, 1.944, 8.932], [3.754, 6.32, 7.647], [4.748, 5.044, 5.151], [4.074, 0.488, 1.118], [8.649, 1.558, 9.283], [7.056, 0.95, 3.911], [8.199, 8.408, 5.242]], "Si": [[1.376, 9.446, 6.882], [8.232, 9.289, 3.598], [6.783, 3.926, 7.315], [2.361, 0.401, 0.544], [0.887, 4.63, 6.037], [7.594, 0.295, 9.538], [0.958, 2.105, 4.806], [8.708, 3.251, 0.089], [7.566, 6.055, 8.873], [6.779, 1.894, 2.515], [3.755, 4.696, 6.766], [8.396, 7.379, 1.47], [1.432, 9.07, 4.033], [2.39, 2.392, 1.691], [5.969, 5.529, 1.833], [3.064, 2.044, 3.824], [3.374, 4.177, 4.265], [4.739, 3.572, 9.354], [5.731, 0.095, 4.566]]}}, "run_times": ["melt and quenches on learned NEPs in LAMMPS, and an anneal on PET-MAD-S 1.6, 6 runs (114 to 119 atoms): 7,794 to 8,301 s each on 4 vCPUs (AMD EPYC).", "r²SCAN+rVV10 relaxation in VASP, 6 runs (114 to 119 atoms): 388 to 730 s each on 16 vCPUs (AMD EPYC).", "r²SCAN response to a field in VASP, 4 runs (117 to 119 atoms): 384 to 1,003 s each on 16 vCPUs (AMD EPYC, Intel Xeon).", "r²SCAN+rVV10 force constants in VASP, 4 runs (117 to 119 atoms): 453 to 868 s each on 16 vCPUs (AMD EPYC, Intel Xeon).", "r²SCAN+rVV10 elastic constants in VASP, 6 runs (114 to 119 atoms): 597 to 1,125 s each on 16 vCPUs (AMD EPYC, Intel Xeon).", "HSE06 levels in VASP, 4 runs (117 to 119 atoms): 66 to 120 s each on 16 vCPUs (AMD EPYC, Intel Xeon).", "r²SCAN optical spectrum in VASP, 4 runs (117 to 119 atoms): 186 to 305 s each on 16 vCPUs (AMD EPYC, Intel Xeon)."]}